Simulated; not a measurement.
{"step": "MoI2* → MoI* + I*", "face": "Mo(321)", "about": "Part of a network of reactions for the thermal atomic layer deposition of Mo on itself. The slab was cut from the crystal at rev-vdW-DF2's lattice (a = 3.149 Å), and is 8.2 Å thick, with its lowest 45% of atoms held. It has narrow (110) terraces, between close-packed steps. In rev-vdW-DF2's tests of this slab with Cl, CO and an adatom, a finer k-mesh than the energies' moved an energy of adsorption by up to 0.02 eV (0.9%), a wider cell (where the site was the same) by 0.010 eV (0.5%), and more held layers by 0.007 eV (0.4%), where the percentages are of those energies' mean size.", "method": "Plane-wave PAW DFT in our DFT code. rev-vdW-DF2 made the structures and vibrations, from starts that learned potentials proposed, and r²SCAN+rVV10, optB88-vdW and RPBE are single points on those structures. optB88-vdW is close kin to rev-vdW-DF2, so their agreement shows little, and RPBE has no dispersion, so it binds large fragments too weakly. A star marks what is adsorbed. Each fragment is alone in its cell on a clean face, where a film that grows is crowded and rough. Energies are electronic, with no zero-point energy unless they say so. The slab is Mo66, with its lowest 30 atoms held, in a cell of 1.11 nm² by 25 Å, with a dipole correction. Its k-mesh is 2×2 shifted for structures and 3×3 for energies, which are extrapolated from a Gaussian smearing of 0.2 eV. Each energy had a search for lower electronic states. rev-vdW-DF2's also tested for a magnet, and the other methods have spin only where it found one. Wavenumbers are with the slab held still, so by the reduced mass the stretch of a bond to one of its atoms is too low, by up to about half where that atom is much the lighter. Reactants and products are each at their lowest found, and apart, from runs that aren't among those timed here. Atoms count as bonded within 1.22 times the sum of their covalent radii plus 0.1 Å, and hollows of different stacking aren't told apart.", "search": "The learned potential PET-MAD began 18 scans and 40 guesses with the bonds half made, and refined the lowest, which it also tried at 24 other places. Another learned potential climbed from 32 copies of the lowest tops. DFT tried 4 of the lowest paths, and a lower one may exist. Moves between sites and conformers are taken to be faster than the step. One calculator jumped between all these structures, which is the likely cause of any warning on its trajectory's energy.", "known_errors": ["Against 15 barriers of small molecules on Ru, Rh, Ir and NiAl, derived from measurements (three are those of functionals that match molecular beams, one of them RPBE), the mean absolute error was 0.41 eV (46% of the mean size) in rev-vdW-DF2, 0.50 (55%) in r²SCAN+rVV10, 0.35 (39%) in optB88-vdW and 0.16 (18%) in RPBE. On average rev-vdW-DF2 put the 7 from the gas 0.56 eV (77%) too low, the 5 splittings on the surface 0.29 eV (31%) too low and the 3 recombinations 0.28 eV (22%) too high. In rev-vdW-DF2, 29 differences between them of over 0.2 eV (0.87 on average) were 58% off, and 86% had the right sign. So rev-vdW-DF2 missed our pass mark (0.2 eV and 25%, with differences under 50% off and 85% right in sign). RPBE met it. Trends between faces are barely tested. No measured case had a halogen, a precursor or a large ligand, or was on Mo or a silicide.", "In all 26 whole reactions that were checked against tabulated enthalpies (of metal halides, carbonyls and RuO₄), all four methods put the way from the gaseous precursor to the film too far uphill, by a mean 1.6 to 1.9 eV a molecule (47% to 57% of the mean size). Their spread doesn't show this error, and how it's shared among the steps is unknown.", "A random 162 steps were searched again on PET-MAD alone, about three times as hard and from another seed. In rev-vdW-DF2 its top was over 0.1 eV lower (about 14% of a typical barrier) in 24, and that much higher in 11. Only 10 of the lower ones were converged saddles that lead to the products, and those were at most 0.5 eV lower.", "As a test of the program alone, VASP made r²SCAN+rVV10 single points on the same structures for 1099 steps of smaller fragments without spin. Its barriers differed from our DFT code's by a mean 0.004 eV (0.6% of their mean size), and by at most 0.03."], "outcome": "The top is a saddle that was converged on DFT's forces, with a negative curvature along its mode. DFT relaxations from its two sides gave the structures before and after it. Those could stop at 0.05 eV/Å, so either may be a shelf and no true minimum. It's the highest point of a path of several stages, not all of which DFT followed. The reactants are still whole on both sides of this saddle, so it only changes how they're bound. This stage only stretches the bond past its limit, and the step then ends over a later saddle, 0.04 eV lower in rev-vdW-DF2.", "top_above_the_reactants_eV": {"rev-vdW-DF2": 0.23, "r²SCAN+rVV10": 0.28, "optB88-vdW": 0.21, "RPBE": 0.24, "range": "0.07 eV, 29% of their mean size (0.07 eV without RPBE)"}, "reaction_energy_eV": {"rev-vdW-DF2": 0.05, "r²SCAN+rVV10": 0.05, "optB88-vdW": 0.04, "RPBE": -0.01, "range": "0.06 eV, of values near zero (0.01 eV without RPBE)", "signs": "too near zero to tell"}, "rates": {"about": "By transition-state theory, at kT/h over the highest in free energy of the top and the two sides, with no tunnelling, diffusion or count of equivalent paths. Where two fragments meet, a constant is per site, and is to be multiplied by both coverages. The adsorbate's atoms vibrate harmonically on a rigid slab, with imaginary modes and those under 50 cm⁻¹ raised to that, which understates the entropy of what is loosely bound.", "°C": [200, 300, 400], "forward": {"rev-vdW-DF2_zero_point_change_to_the_top_eV": 0.0, "rev-vdW-DF2_prefactor_over_the_top_at_300_°C_per_s": "1.2e+12", "log10_rate_constant_per_s": {"rev-vdW-DF2": [9.6, 10.1, 10.4], "r²SCAN+rVV10": [9.1, 9.7, 10.0], "optB88-vdW": [9.9, 10.3, 10.6], "RPBE": [9.5, 10.0, 10.3], "range": [0.8, 0.6, 0.6], "range_without_RPBE": [0.8, 0.6, 0.6]}}, "backward": {"rev-vdW-DF2_zero_point_change_to_the_top_eV": 0.0, "rev-vdW-DF2_prefactor_over_the_top_at_300_°C_per_s": "1.5e+12", "log10_rate_constant_per_s": {"rev-vdW-DF2": [10.2, 10.6, 10.8], "r²SCAN+rVV10": [9.7, 10.2, 10.5], "optB88-vdW": [10.5, 10.8, 11.0], "RPBE": [9.5, 10.0, 10.3], "range": [1.0, 0.8, 0.7], "range_without_RPBE": [0.8, 0.6, 0.5]}}}, "in_rev-vdW-DF2": {"apart": {"MoI2*": "Mo to 6 Mo; I to 2 Mo; I to 3 Mo", "MoI*": "Mo to 6 Mo; I to 2 Mo", "I*": "I to 3 Mo"}, "along_the_path": {"before": {"eV_against_the_top_on_the_structures_mesh": -0.2, "parting_Mo1–I3_Å": 3.21, "bonded": "Mo to 6 Mo; I to 2 Mo; I to 3 Mo"}, "top": {"eV_against_the_top_on_the_structures_mesh": 0.0, "parting_Mo1–I3_Å": 2.91, "bonded": "Mo to 6 Mo; I to 2 Mo (×2)"}, "after": {"eV_against_the_top_on_the_structures_mesh": -0.1, "parting_Mo1–I3_Å": 3.42, "bonded": "Mo to 6 Mo; I to 2 Mo; I to 3 Mo"}}, "at_the_top": {"bonds_to_the_slab_Å": {"Mo1–Mo(s)": [2.47, 2.54, 2.63, 2.92, 3.11, 3.12], "I2–Mo(s)": [2.81, 2.9], "I3–Mo(s)": [2.88, 3.05]}, "own_bonds_Å": {"Mo1–I2": 3.07, "Mo1–I3": 2.91}, "bader_charge_e": -0.74, "bader_charges_e": {"Mo1": 0.12, "I2": -0.43, "I3": -0.43}, "work_function_eV": {"clean": 4.45, "with_it": 4.38}, "d_band_centre_of_the_bonded_atoms_when_clean_eV": -0.18, "largest_move_of_a_slab_atom_Å": 0.1, "wavenumbers_cm-1": "16i 37 58 70 92 102 120 144 206", "structure_Å": "Mo1 0.00 0.00 0.76; I2 0.51 -2.55 2.39; I3 1.78 1.76 2.23; Mo(s) 1.01 -1.59 -1.48; Mo(s) -1.03 0.33 -1.47; Mo(s) -0.08 2.73 -0.72; Mo(s) 1.95 0.81 -0.66; Mo(s) -1.02 -2.32 0.05; Mo(s) -2.99 -0.48 0.02; Mo(s) 0.98 -4.24 0.09; Mo(s) 2.90 3.23 0.03"}}, "run_times": ["a search for a fragment's poses with the learned potential PET-MAD (69 atoms): 295 s on 16 vCPUs (Intel Xeon).", "a search for a step's saddles with the learned potential PET-MAD (69 atoms): 1,209 s on 16 vCPUs (Intel Xeon).", "rev-vdW-DF2 search for a saddle and its ends in our DFT code, with the learned potential PET-MAD choosing the steps, 5 runs (69 atoms): 639 to 4,522 s each on 16 vCPUs (AMD EPYC, Intel Xeon).", "rev-vdW-DF2 relaxation of a slab in our DFT code (66 atoms): 29 s on 16 vCPUs (AMD EPYC).", "rev-vdW-DF2 single point on a slab in our DFT code, with a search for lower electronic states, 3 runs (66 to 69 atoms): 16 to 300 s each on 16 vCPUs (AMD EPYC).", "r²SCAN+rVV10 single point on a slab in our DFT code, with a search for lower electronic states, 2 runs (66 to 69 atoms): 117 to 197 s each on 16 vCPUs (AMD EPYC, Intel Xeon).", "optB88-vdW single point on a slab in our DFT code, with a search for lower electronic states, 2 runs (66 to 69 atoms): 36 to 63 s each on 16 vCPUs (AMD EPYC).", "RPBE single point on a slab in our DFT code, with a search for lower electronic states, 2 runs (66 to 69 atoms): 34 to 47 s each on 16 vCPUs (AMD EPYC).", "searches for saddles and their ends with a learned potential, and not DFT (69 atoms): 22 s on one shared H100.", "rev-vdW-DF2 force constants of an adsorbate by finite differences in our DFT code (69 atoms): 246 s on 16 vCPUs (AMD EPYC)."]}